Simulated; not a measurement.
{"formula": "K4Dy3PuS8", "space_group": "R-3m", "property": "effective masses", "method": {"name": "r²SCAN+rVV10 without spin–orbit coupling or phonons, as the bare bands' conductivity masses, averaged over each edge's carriers at 300 K", "program": "Our DFT code and BoltzTraP2 26.3.1"}, "notes": ["A carrier's mass is the harmonic mean over directions.", "The distance to the next band is the least at one k-point, among the states within 0.1 eV of the edge.", "The masses are averaged over magnetic domains.", "A density-of-states mass is that of one band with both spins which would hold as many carriers.", "Real 4f levels, which are left out, can lie within the gap, and then take the place of a band edge.", "The moments are held in their order, which a real crystal may have lost at 300 K. Another order, even of nearly the same energy, can halve or double a heavy mass.", "Values are capped at 50 mₑ. A heavier mass is only rough, and the interpolation's noise can make it far too light.", "The calculated cell is nearly 4 copies of a smaller one. That folds the bands, so the next band can be the same one, brought from another wavevector.", "In reality an actinide's 5f bands are much changed by spin–orbit coupling and by correlation, which are left out, so the figures for any edge that is made of them are only a rough guide.", "The remaining notes are on the crystal's structure and ground state.", "Dy is calculated as trivalent, with its 4f electrons held in the core, so their moment and levels are left out. Its PAW file is pslibrary's, regenerated with an added f projector that was set by agreement with VASP.", "A partly filled 5f shell has several states in r²SCAN, and a calculation can end in one that is up to 0.1 eV per atom above the lowest, with another gap and another ranking of the magnetic orders.", "r²SCAN puts the filled 5f levels of plutonium too high and the empty ones too low, so the real gap may be much wider than r²SCAN's.", "With spin–orbit coupling a gap in r²SCAN+rVV10 is usually too narrow, so it needn't be nearer the real one than the gap without.", "The ground state's values with spin–orbit coupling are our DFT code's without it, plus the changes that VASP finds in r²SCAN, since our DFT code can't add it with our PAW files that hold 4f electrons in the core.", "r²SCAN+rVV10 can choose the wrong magnetic order, or give one to a crystal that really has none."], "caution": "Some of these results are doubtful; see the notes after them.", "values": {"electron_mass_mₑ": 8.9, "electron_masses_by_direction_mₑ": {"in the ab plane": 6.0, "along c": "over 50"}, "electron_density_of_states_mass_mₑ": 9.4, "effective_density_of_conduction_states_at_300_K_per_cm3": 7.2e+20, "distance_to_the_next_conduction_band_of_its_spin_eV": 0.03, "distance_to_the_conduction_bottom_of_the_other_spin_eV": 0.4, "hole_mass_mₑ": "over 50", "hole_masses_by_direction_mₑ": {"in the ab plane": "over 50", "along c": "over 50"}, "hole_density_of_states_mass_mₑ": 13, "effective_density_of_valence_states_at_300_K_per_cm3": 1.2e+21, "distance_to_the_next_valence_band_of_its_spin_eV": 0.06, "distance_to_the_valence_top_of_the_other_spin_eV": 1.45}, "structure": {"cell": {"a": 8.092, "c": 21.768}, "sites": [["K", "3a", 0, 0, 0], ["K", "9e", 0.5, 0, 0], ["Dy", "9d", 0.5, 0, 0.5], ["Pu", "3b", 0, 0, 0.5], ["S", "6c", 0, 0, 0.2347], ["S", "18h", 0.1641, 0.8359, 0.0984]], "relaxed_in": "r²SCAN+rVV10", "starting_structure": "a calculated one from the Alexandria database"}, "ground_state": {"method": "r²SCAN+rVV10", "program": "our DFT code", "energy_above_hull_meV_per_atom": 1, "magnetic_order_without_4f_moments": "ferromagnetic", "kind_of_order_is_decided_in_this_method": false}, "notes_on_the_results": {"notes": ["Electrons: 5.96 mₑ in the ab plane and over 670 along c, with a harmonic mean of 8.89. Their density-of-states mass, that of one band with both spins which would hold as many carriers as all their valleys do, is 9.40 mₑ. At the edge's own wavevector, the next band of its spin lies 0.18 eV higher. Among the states within 0.1 eV of the edge, that vertical distance falls to about 0.03 eV. The other spin's edge lies about 0.40 eV higher.", "Holes: 160 mₑ in the ab plane and 870 along c, with a harmonic mean of 220. Their density-of-states mass, that of one band with both spins which would hold as many carriers as all their valleys do, is 13.3 mₑ. At the edge's own wavevector, the next band of its spin lies 0.06 eV lower. Among the states within 0.1 eV of the edge, that vertical distance is no smaller. The other spin's edge lies about 1.45 eV lower.", "The gap of these bands, 0.95 eV, is well under HSE06's, 2.37, so their edges may be other states than the real ones, or have other shapes.", "The remaining notes are on the crystal's structure and ground state.", "The ground state's moments on plutonium are the spins alone, without the orbital moments that spin–orbit coupling brings. The real moments on plutonium, and their order, may be quite different, or they may vanish.", "The magnetic order is undecided, since the lowest states are too close to rank with confidence.", "The ground state's band edges weren't searched for again with spin–orbit coupling, so its gap with that may be too wide."], "on_the_method": {"known_error": "We have no test on magnets or on bands as narrow as its electrons' and holes', whose masses depend strongly on the functional, and whose real carriers often hop as small polarons."}}, "run_times": {"this_property": ["Our DFT code, r²SCAN+rVV10 single point with band energies, 6 runs (16 atoms, 120 k-points, spin-polarised): from 80 s (bands at 39 k-points) to 3.2 min (bands at 320 k-points) on 16 vCPUs, summing to 11 min.", "BoltzTraP2, band interpolation and Boltzmann transport (16 atoms, 12 bands, 367 irreducible k-points): 6 s on 4 vCPUs (AMD EPYC).", "Together these used 2.9 vCPU-hours."]}}